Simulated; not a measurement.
{"formula": "CuNiPdO4", "space_group": "Imma", "property": "magnetic moments under pressure", "method": {"name": "r²SCAN+U (U = 2.4 eV on Ni), from cells of slightly less and more volume with the shape and atoms relaxed, at 0 K", "program": "dft", "known_error": "In our tests of r²SCAN on three strongly magnetic metals, the net moment's fall with pressure was within 12% of the measured one in two of them, but three times too small in YFe₂, and in 29 crystals whose d ln m/d ln V was 1 or more, another meta-GGA found no magnetic order in half, and typically differed by a factor of two in the rest."}, "notes": ["The remaining notes are on the crystal's structure and ground state.", "r²SCAN binds monovalent Cu in oxides too weakly against divalent Cu and the metal, by about 0.1 eV for each Cu atom in our test against measurement. So it makes Cu₂O unstable against CuO and Cu, though the real one is stable.", "r²SCAN+U can choose the wrong magnetic order, or give one to a crystal that really has none."], "caution": "Some of these results are doubtful; see the notes after them.", "structure": {"cell": {"a": 5.814, "b": 5.922, "c": 8.608}, "sites": [["Cu", "4e", 0, 0.25, 0.6408], ["Ni", "4c", 0.25, 0.25, 0.25], ["Pd", "4a", 0, 0, 0], ["O", "8h", 0, 0.0194, 0.2333], ["O", "8i", 0.2355, 0.25, 0.0086]], "relaxed_in": "r²SCAN+U (U = 2.4 eV on Ni)", "starting_structure": "a calculated one from the Alexandria database"}, "values": {"log_moment_slope_with_log_volume": 1.05, "hydrostatic_bulk_modulus_GPa": 164}, "ground_state": {"method": "r²SCAN+U", "program": "dft", "energy_above_hull_meV_per_atom": 18, "magnetic_order": "ferrimagnetic"}, "notes_on_the_results": {"notes": ["With 2% less and more volume (steps of 0.02 in ln V), and the shape and atoms relaxed, in the same magnetic order, the pressure changes by +3.46 and −3.11 GPa, which is a bulk modulus of 164 GPa. Each 1% of volume changes a by 0.50%, b by 0.21% and c by 0.30%.", "The integral of the spin density's size, which is 0.34 μB per atom, changes by −2.11% when squeezed and by +2.10% when stretched, so d ln m/d ln V is 1.05. The net moment doesn't change.", "In this method a strain lowers the structure's energy, so it is mechanically unstable, and these results are for it with its symmetry kept.", "The remaining notes are on the crystal's structure and ground state.", "The crystal comes out as a metal with its U, which suits insulators: a U favours moments, and an order of charges or orbitals that would open a gap can be missed."]}, "run_times": {"this_property": ["r²SCAN+U relaxation in a fixed cell, 8 runs (14 atoms, 576 k-points, spin-polarised): from 30 s to 97 s (both of those: 4 steps) on 16 vCPUs (Intel Xeon), summing to 6.9 min."]}}